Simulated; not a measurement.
{"formula": "ZnTa2O6", "space_group": "Pbcn", "property": "point defect", "of": {"defect": "W on Ta's site", "site": ["Ta", "4c", 0, 0.444, 0.25]}, "method": {"name": "r²SCAN supercell at one k-point, searched from several starting structures in PBEsol, relaxed in VASP, given its energies by single points in our DFT code, corrected for its size, and set against HSE06's band edges", "program": "VASP 6.6.1 for the supercells' structures, with our DFT code for their energies, our DFT code for the band edges and the permittivity, our DFT code for the search for higher spins, and pydefect 0.10.1 for the correction", "known_error": "Twenty donors' levels were 0.15 eV from measured ones on average, but the seven deeper than 0.1 eV were 0.4 off and the worst 1.4; formation energies were 0.5 eV off for Schottky and Frenkel pairs, nearly all in halides, and a like calculation of neutral oxygen vacancies was 0.8 eV off. All those tests but the oxygen vacancies' had VASP's energies for the supercells, and not our DFT code's. For those energies the cells weren't relaxed again in our DFT code, which would usually change the energies only slightly. A capture's relaxation and emission peak are more sensitive to that."}, "notes": ["Charges from +1 to −1 were calculated, in a supercell of 144 atoms whose images lie 10.1 Å apart. There, at one mean-value k-point, away from Γ, VASP relaxed eleven defect structures with PBEsol, and then, with r²SCAN, the best at each charge that the defect held. A relaxation stops, often at its first step in the second functional, once it is predicted to gain under 4 meV more in the first or 8 meV in the second, and that gain is counted. One that runs out of steps may have up to 50 meV left. The size correction (after Kumagai and Oba) uses a static permittivity of 27 to 52 by axis. Of two sites it is on the one that is lowest at a charge of +1, by 0.36 eV in PBEsol. Its other charges were started only there, and on another site its levels may differ.", "Where W has a partly filled d or f shell, its levels are less sure, since r²SCAN misplaces such a shell.", "Spin–orbit coupling is left out, though it is strong in the 5d shell of W, so any level or spin that involves that shell is less sure.", "The remaining notes are on the crystal's structure and ground state.", "In a wide-gap oxide of Ti, V, Nb, Ta, Mo or W, the gap in r²SCAN is typically 0 to 15% below the measured edge of absorption, by our tests."], "caution": "Some of these results are doubtful; see the notes after them.", "structure": {"cell": {"a": 4.707, "b": 17.119, "c": 5.059}, "sites": [["Zn", "4c", 0, 0.1022, 0.25], ["Ta", "4c", 0, 0.444, 0.25], ["Ta", "4c", 0, 0.7802, 0.25], ["O", "8d", 0.2187, 0.4646, 0.5719], ["O", "8d", 0.2299, 0.1286, 0.5987], ["O", "8d", 0.239, 0.2106, 0.0738]], "relaxed_in": "r²SCAN", "starting_structure": "a measured one from the Crystallography Open Database"}, "values": {"host_band_gap_eV": 4.65, "stable_charges": [1, 0, -1], "transition_levels": [{"charges": "+1/0", "above_valence_band_eV": 3.75, "below_conduction_band_eV": 0.9, "kind": "electron localised at the defect"}, {"charges": "0/-1", "above_valence_band_eV": null, "below_conduction_band_eV": null}], "formation_energy_with_fermi_level_at_valence_band_top_eV": {"+1": -3.28, "0": 0.48, "-1": 5.09}, "formation_energy_with_fermi_level_in_mid_gap_eV": -0.95, "growth_for_these_energies": {"favours_the_defect": "most", "chemical_potentials_from_elements_at_0_K_eV": {"W": -0.1, "Ta": -3.09}, "in_equilibrium_with": ["solid W₁₈O₄₉ from the Materials Project", "solid Zn₂W₃O₈ from our own calculations", "solid ZnWO₄ from the Materials Project"]}, "unpaired_electrons": {"+1": 0, "0": 1, "-1": 2}, "capture_of_a_carrier": {"charge_before": 0, "captures": "hole", "zero_phonon_line_eV": 3.75, "relaxation_energy_eV": 0.86, "mean_phonon_energy_meV": 84, "huang_rhys_factor": 10.2, "classical_barrier_to_nonradiative_capture_eV": 2.45, "emission_peak_if_radiative_eV": 2.9, "emission_width_at_300_K_eV": 0.66}}, "ground_state": {"method": "r²SCAN", "program": "our DFT code", "energy_above_hull_meV_per_atom": 0, "magnetic_order": "none"}, "notes_on_the_results": {"notes": ["Aligned by the mean electrostatic potential, HSE06's valence-band top lies 0.80 eV below r²SCAN's, and its conduction-band bottom 0.35 eV above r²SCAN's, whose gap is 3.50 eV with the supercell's settings. These values leave out spin–orbit coupling, which narrows the ground state's gap by 0.09 eV. Unless it is said below, a deep level stays put while those edges move, so its depth changes by that edge's shift.", "The formation energies and levels are from single points in our DFT code with r²SCAN, at the same k-point, on the structures that VASP relaxed: the perfect cell's and the defect's at charges of +1, 0 and −1, and also as the trapped electron distorts it. The elements' energies are our DFT code's too, as the chemical potentials are. The structures, the spins, the orbitals that decide which states count and the relaxation that follows a capture are VASP's. So are r²SCAN's own gap and band edges above, and the energy by which the perfect crystal traps a carrier, which therefore compares only roughly with the energies here.", "At the level (+1/0) the electron is localised on a single W (one with 6 O neighbours). Its energy is taken from the orbital that it fills, in the distorted cell with that orbital empty, since r²SCAN would spread it out, and moves with the conduction-band bottom from r²SCAN to HSE06. The level (0/−1) isn't settled, since if the localised electron comes out too deep, it comes out too near the conduction band. The crossing (+1/−1) doesn't depend on that, and lies 4.19 eV above the valence-band top.", "At a charge of +1, it has 6 O at 1.86 to 2.03 Å, where Ta had 6 O at 1.94 to 2.08 Å. At a charge of −1, with two unpaired electrons and 72% of the atoms' spin on one W, it has 6 O at 1.96 to 2.07 Å, where Ta had 6 O at 1.94 to 2.08 Å. At a charge of 0 the defect has the localised electron. 70% of its orbital is on one W. The W's 6 bonds to O, of 1.86 to 2.03 Å, change by between −0.01 and +0.09 Å.", "Where a closed shell's last filled and first empty orbitals lay close in energy and were at least partly localised, our DFT code relaxed it in r²SCAN both without spin and as a triplet. For the charge of −1, where they lay 0.06 eV apart, the triplet was then relaxed in VASP too, and there it lies 0.26 eV lower than the closed shell, and so takes its place. No state with opposed spins and no net moment was sought.", "At a charge of 0 the defect can capture a hole from the valence-band top, which frees 3.75 eV. The atoms then move, by 1.6 amu^½ Å in mass-weighted distance, and give 0.86 eV to phonons, so the emission peaks at 2.90 eV. Of that relaxation, 0.25 eV is the correction for the cell's size, mostly for the ions' polarisation beyond it. The motion and its forces are only those within the cell. By the forces that set off that motion, the phonons' mean energy is 84 meV, and so the Huang–Rhys factor is 10. That makes the band 0.63 eV wide at half its height in the cold, and 0.66 eV at 300 K. The two states' parabolas cross 2.5 eV up, which is the classical barrier to capture without light. Any error in HSE06's gap passes into these energies. Stiff modes rule the phonons' mean energy, so the Huang–Rhys factor is a lower bound. This isn't the light of a transition within W's own d or f shells, which wasn't calculated. The hole is taken from its band's edge, though by this method it first traps itself in this crystal, by 0.67 eV, which would lower the zero-phonon line by as much. In our tests in GaN, this method's emission peaks were 0.15 to 0.9 eV too low.", "By this method an electron also traps itself in the perfect crystal, by perhaps 0.28 eV, so no more than the rest of its depth binds it to the defect.", "These numbers aren't settled, and are only for information. Counted from the valence-band top, the runs put the level (0/−1) at 4.62 eV.", "O₂ is taken as no richer than at 1000 K and 1 bar, and all else is at 0 K. With the Fermi level less than 3.28 eV above the valence-band top its energy is below zero, so it would form until it had pushed the Fermi level back.", "Each charge's spin was chosen at a k-point that splits degenerate levels, and in PBEsol unless another came close there or a triplet was run as above, so a higher one may be the true one. Only the nearest neighbours are listed, so longer bonds may be left out. In such a compound of Ta, HSE06's gap may be too wide as well as too narrow, and the levels' depths err with it. The edges' error also passes into the formation energies of charged states, and of those with a shallow or localised carrier."]}, "run_times": {"this_property": ["Our DFT code, r²SCAN single point, 6 runs: from 17 s (36 atoms, 24 k-points) to 3.4 min (144 atoms, 1 k-point, spin-polarised, charged cell) on 4 vCPUs, summing to 9.4 min.", "Our DFT code, HSE06 single point with band energies (36 atoms, 18 k-points, bands at 5 k-points): 3.6 min on 16 vCPUs (AMD EPYC).", "Our DFT code, r²SCAN single point with band energies (36 atoms, 50 k-points, bands at 4 k-points): 11 s on 16 vCPUs (AMD EPYC).", "Our DFT code, r²SCAN single point with band energies (36 atoms, 50 k-points, bands at 14 k-points): 35 s on 4 vCPUs (Intel Xeon).", "Our DFT code, r²SCAN DFPT Γ-point phonons, permittivity and Born charges with their ground state (36 atoms, 24 k-points, further k-points of its own for the field's response): 2.3 min on 16 vCPUs (AMD EPYC).", "pydefect, finite-size charge corrections, 22 runs: 2 to 16 s each on 4 vCPUs, summing to 97 s.", "Our DFT code, r²SCAN relaxation of a supercell's atoms, to compare its spins (144 atoms, 1 k-point, 2 steps): 7.0 min on 4 vCPUs (Intel Xeon).", "Our DFT code, r²SCAN relaxation of a supercell's atoms, to compare its spins (144 atoms, 1 k-point, spin-polarised, 6 steps): 23 min on 16 vCPUs (Intel Xeon).", "Its runs, timed or not, include those on the perfect crystal, and any on an element, but not those behind its hull of competing phases."]}}